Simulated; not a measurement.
{"formula": "Li3NiAl2O6", "space_group": "P-1", "property": "band gap", "method": {"name": "HSE06, without phonons or spin–orbit coupling", "program": "dft", "known_error": "In our tests on 44 magnetic insulators of 3d metals, HSE06 missed the measured gap, mostly an edge of absorption, by 0.7 eV on average, and was usually too wide."}, "notes": ["Whether the gap is direct is judged in the zone of the magnetic cell, which is twice as large as the crystal's primitive cell and folds its bands.", "Excitations within a partly filled d shell can absorb light far below this gap.", "The remaining notes are on the crystal's structure and ground state.", "r²SCAN+U can choose the wrong magnetic order, or give one to a crystal that really has none."], "structure": {"cell": {"a": 2.832, "b": 4.977, "c": 7.376, "alpha": 72.03, "beta": 80.35, "gamma": 89.36}, "sites": [["Li", "1a", 0, 0, 0], ["Li", "2i", 0.33, 0.0005, 0.3353], ["Ni", "1e", 0.5, 0.5, 0], ["Al", "2i", 0.1755, 0.5043, 0.6658], ["O", "2i", 0.1179, 0.7282, 0.8314], ["O", "2i", 0.2533, 0.2845, 0.4936], ["O", "2i", 0.395, 0.7122, 0.1782]], "relaxed_in": "r²SCAN+U (U = 2.4 eV on Ni)", "starting_structure": "a guess, made by putting other elements into another crystal's structure, and relaxing or resizing it with learned potentials"}, "values": {"band_gap_eV": 2.52, "gap_type": "indirect", "least_direct_gap_eV": 2.71, "sizes_of_the_largest_moments_within_atomic_spheres_μB": {"Ni": 0.88, "O": 0.11}}, "ground_state": {"method": "r²SCAN+U", "program": "dft", "energy_above_hull_meV_per_atom": 2, "band_gap_eV": 0.99, "magnetic_order": "antiferromagnetic"}, "run_times": {"this_property": ["HSE06 single point with band energies (24 atoms, 48 k-points, bands at 6 k-points, spin-polarised): 48 s on 16 vCPUs (Intel Xeon)."]}}